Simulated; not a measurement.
{"formula": "Tl2Mn2SnSe6", "space_group": "C2/m", "property": "magnetic ground state among collinear orders", "method": {"name": "r²SCAN+rVV10", "program": "dft", "known_error": "On metals of V to Ni other than oxides and halides in our tests, it told rightly whether a magnet has a net moment or is an antiferromagnet in 82 of 96, made strong magnets' net moments 14% too large on average, and gave moments to 13 of 22 that have no magnetic order. Its competing phases and elements may have used any of our builds. Put on one zero, their energies agreed within 0.13 meV per atom in nine of ten, but about one magnetic run in fifty ended in another state."}, "notes": ["The moments are spins alone, and a site's is that within a sphere whose radius is about 0.4 of its atom's shortest bond.", "A label such as Se1 counts that element's sites, in the structure's order.", "The values with spin–orbit coupling rest on a further run, with no atom moved and the spins started along c. All the others leave it out.", "The polarisation is averaged over about 0.1 eV.", "Moments that are too large can reverse the polarisation's sign, as they do in iron.", "In our tests, without rVV10, r²SCAN made most magnetic metals' net moments too large, a few by over half. A weak moment can be several times too large, and even a large one may not be real.", "Without a U, r²SCAN+rVV10 can turn an insulating sulfide or selenide with moments into a metal, as r²SCAN did GaV₄S₈ in our tests, though most such metals had no gap in HSE06 either."], "caution": "Some of these results are doubtful; see the notes after them.", "structure": {"cell": {"a": 6.549, "b": 11.42, "c": 7.85, "beta": 105.08}, "sites": [["Tl", "4g", 0, 0.1602, 0], ["Mn", "4h", 0, 0.3307, 0.5], ["Sn", "2c", 0, 0, 0.5], ["Se", "4i", 0.2868, 0, 0.3068], ["Se", "8j", 0.2368, 0.171, 0.6944]], "relaxed_in": "r²SCAN+rVV10", "starting_structure": "a calculated one from the Alexandria database"}, "values": {"magnetic_order": "ferromagnetic", "kind_of_order_is_decided_in_this_method": true, "net_moment_μB_per_formula_unit": 8.0, "magnetisation_T": 0.33, "site_moments_μB": {"Mn": 3.95, "Sn": 0.05, "Se1": -0.07, "Se2": -0.08}, "spin_polarisation_at_fermi_level_percent": 96, "with_spin_orbit": {"sizes_of_spin_moments_μB": {"Mn": 3.95}, "net_spin_moment_μB_per_formula_unit": 7.99}, "without_it_on_the_same_k_points": {"sizes_of_spin_moments_μB": {"Mn": 3.96}, "net_spin_moment_μB_per_formula_unit": 8.0}, "list_of_orders": [{"order": "parallel spins", "energy_meV_per_magnetic_atom": 0}, {"order": "spins opposed in none of the Mn–Mn pairs at 3.76 Å, none at 3.87 Å and half at 7.83 Å", "energy_meV_per_magnetic_atom": 22}, {"order": "spins opposed in all of the Mn–Mn pairs at 3.76 Å, none at 3.87 Å and none at 7.83 Å", "energy_meV_per_magnetic_atom": 37}, {"order": "spins opposed in half of the Mn–Mn pairs at 3.76 Å, none at 3.87 Å and all at 7.83 Å", "energy_meV_per_magnetic_atom": 43}]}, "ground_state": {"method": "r²SCAN+rVV10", "program": "dft", "energy_above_hull_meV_per_atom": 30}, "notes_on_the_results": {"notes": ["By their coarse meshes of k-points, the list's energies can be several meV off.", "This is the lowest state found from 13 collinear starts. The list's distances and energies, per Mn, are from rougher runs with fewer k-points, on the structure relaxed from parallel spins. With the two compared states relaxed and with the full k-points, the best other state of short period (spins opposed in all of the pairs at 3.76 Å, none at 3.87 Å and none at 7.83 Å) lies 37 meV per Mn higher. An order that turns over less often, as with two layers up and two down, or unevenly, as with one spin in four, lies closer to parallel spins, at +21 meV per Mn with the full k-points, but isn't counted as the best other state. The list leaves out further states, from +47 up.", "The minority spin has a gap of 0.12 eV, with the Fermi level within 0.05 eV of its lower edge."]}}